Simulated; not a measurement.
{"formula": "NaV2O5", "space_group": "Pmmn", "property": "phonon spectrum", "method": {"name": "harmonic phonons by finite displacements in r²SCAN+U", "program": "Our DFT code for the forces and phonopy 4.13 for the dynamical matrices, with our own scripts for the force constants, their interpolation and the sums", "known_error": "In our tests of r²SCAN, 11 of 136 crystals with a measured structure had an imaginary mode, and in 7 crystals whose lowest mode was at 20i to 73i cm⁻¹, VASP's lay within 9 cm⁻¹ of it. Those tests had phonopy's usual interpolation, and not this one, which hasn't been tested against measurement. It's least sure for the softest sound waves, which it can make too stiff or too soft, above all in layers, chains or molecules."}, "notes": ["The force constants are from frozen waves at 8 distinct wavevectors, on a superlattice that is at least 7 Å across.", "Its magnetic state has less symmetry than its space group, as has any distortion that comes with it, which can split modes, and where it makes two kinds of one named point, the softer is listed.", "The LO–TO splitting is from Born charges and ε∞ found by perturbation theory in our DFT code with PBEsol+U, on the crystal as relaxed in PBEsol+U, with a U of 2.4 eV on V, so the longitudinal modes and the highest frequency are less sure than the rest.", "The optical frequencies at Γ are without the shift of the longitudinal modes.", "The zone's boundary is listed only where a wave doubles the cell.", "A negative frequency is an imaginary one.", "Wavevectors q are in the reciprocal axes of the conventional cell.", "The remaining notes are on the crystal's structure and ground state.", "r²SCAN+U can choose the wrong magnetic order, or give one to a crystal that really has none.", "A U can give moments to a compound with one d electron that really has none, as it does the metal SrVO₃, and VO₂, whose ions really pair."], "caution": "Some of these results are doubtful; see the notes after them.", "values": {"has_imaginary_modes": true, "most_imaginary_frequency_cm-1": -501, "most_imaginary_at": "q = (1/2, 0, 0)", "highest_frequency_cm-1": 1058, "optical_frequencies_at_gamma_cm-1": [-212, -86, 92, 94, 96, 140, 146, 160, 171, 172, 177, 182, 184, 190, 191, 225, 226, 244, 257, 263, 267, 297, 298, 308, 368, 378, 388, 396, 433, 452, 452, 499, 513, 522, 550, 555, 555, 574, 664, 688, 693, 961, 983, 984, 1008], "highest_longitudinal_frequency_at_gamma_cm-1": 1056, "frequencies_at_zone_boundary_cm-1": {"q = (1/2, 0, 0)": [-501, -500, 120, 120, 121, 122, 137, 137, 159, 159, 159, 159, 196, 196, 200, 200, 235, 236, 255, 255, 260, 260, 304, 305, 325, 325, 333, 333, 400, 401, 425, 427, 430, 432, 486, 487, 498, 498, 561, 563, 650, 651, 746, 749, 961, 961, 977, 977], "q = (1/2, 1/2, 0)": [-501, -501, 120, 120, 124, 124, 140, 140, 156, 156, 156, 156, 186, 186, 200, 200, 249, 249, 253, 253, 255, 255, 317, 317, 333, 333, 338, 338, 375, 375, 418, 418, 436, 436, 476, 476, 529, 529, 546, 546, 651, 651, 748, 748, 961, 961, 977, 977], "q = (1/2, 0, 1/2)": [-466, -465, 95, 95, 109, 109, 130, 130, 140, 140, 163, 163, 191, 191, 193, 194, 229, 230, 230, 232, 255, 255, 297, 298, 348, 348, 353, 353, 401, 402, 421, 422, 426, 428, 481, 482, 492, 492, 554, 556, 648, 650, 726, 729, 978, 979, 1002, 1002], "q = (1/2, 1/2, 1/2)": [-465, -465, 94, 94, 116, 116, 124, 124, 144, 144, 159, 159, 184, 184, 194, 194, 230, 230, 237, 237, 250, 250, 330, 330, 335, 335, 356, 356, 379, 379, 413, 413, 433, 433, 472, 472, 525, 525, 539, 539, 650, 650, 728, 728, 978, 978, 1002, 1002], "q = (0, 0, 1/2)": [-220, -111, 45, 73, 82, 92, 113, 116, 116, 146, 148, 150, 151, 153, 176, 176, 191, 195, 218, 231, 239, 257, 268, 270, 288, 290, 309, 359, 385, 392, 393, 442, 453, 454, 498, 511, 521, 550, 553, 555, 574, 635, 687, 692, 979, 1005, 1035, 1058], "q = (0, 1/2, 1/2)": [-90, -90, 74, 74, 96, 96, 113, 113, 131, 131, 146, 146, 152, 152, 176, 176, 194, 194, 223, 223, 245, 245, 268, 268, 282, 282, 362, 362, 389, 389, 405, 405, 456, 456, 503, 503, 552, 552, 565, 565, 598, 598, 690, 690, 996, 996, 1032, 1032], "q = (0, 1/2, 0)": [40, 40, 55, 55, 63, 63, 120, 120, 140, 140, 155, 155, 182, 182, 187, 187, 207, 207, 235, 235, 243, 243, 282, 282, 288, 288, 353, 353, 392, 392, 416, 416, 459, 459, 504, 504, 553, 553, 565, 565, 650, 650, 690, 690, 967, 967, 1000, 1000]}, "dispersion_cm-1": {"(ζ, 0, 0)": {"ζ = 0": [-212, -86, 0, 0, 0, 92, 94, 96, 140, 146, 160, 172, 177, 177, 182, 184, 190, 191, 225, 226, 244, 257, 263, 267, 297, 298, 308, 368, 378, 395, 396, 433, 452, 452, 499, 513, 522, 550, 555, 555, 664, 688, 693, 772, 961, 983, 984, 1008], "ζ = 1/4*": [-386, -350, 75, 97, 118, 119, 123, 128, 136, 141, 145, 166, 173, 194, 196, 212, 218, 222, 229, 239, 248, 274, 275, 287, 297, 337, 345, 356, 367, 384, 410, 424, 427, 433, 475, 500, 501, 514, 545, 586, 650, 676, 736, 760, 958, 974, 978, 995], "ζ = 1/2": [-501, -500, 120, 120, 121, 122, 137, 137, 159, 159, 159, 159, 196, 196, 200, 200, 235, 236, 255, 255, 260, 260, 304, 305, 325, 325, 333, 333, 400, 401, 425, 427, 430, 432, 486, 487, 498, 498, 561, 563, 650, 651, 746, 749, 961, 961, 977, 977]}, "(0, ζ, 0)": {"ζ = 0": [-86, 0, 0, 0, 92, 92, 96, 115, 140, 146, 171, 172, 177, 182, 184, 190, 191, 225, 226, 244, 257, 262, 267, 297, 298, 308, 342, 368, 378, 388, 396, 433, 452, 476, 499, 513, 550, 555, 555, 574, 645, 664, 688, 693, 961, 983, 984, 1008], "ζ = 1/4*": [-70, 23, 34, 48, 73, 86, 109, 116, 142, 145, 163, 164, 182, 182, 183, 189, 190, 227, 231, 237, 247, 259, 277, 288, 292, 294, 346, 361, 389, 394, 395, 429, 451, 472, 500, 511, 552, 553, 558, 571, 644, 660, 689, 692, 963, 974, 992, 1006], "ζ = 1/2": [40, 40, 55, 55, 63, 63, 120, 120, 140, 140, 155, 155, 182, 182, 187, 187, 207, 207, 235, 235, 243, 243, 282, 282, 288, 288, 353, 353, 392, 392, 416, 416, 459, 459, 504, 504, 553, 553, 565, 565, 650, 650, 690, 690, 967, 967, 1000, 1000]}, "(0, 0, ζ)": {"ζ = 0": [-212, -86, 0, 0, 0, 92, 94, 96, 140, 146, 160, 171, 177, 180, 182, 184, 191, 217, 225, 226, 244, 257, 263, 267, 297, 298, 308, 368, 378, 388, 396, 433, 452, 452, 499, 522, 531, 550, 555, 555, 574, 664, 688, 693, 961, 983, 1008, 1056], "ζ = 1/4*": [-227, -110, 49, 51, 65, 98, 103, 106, 137, 144, 146, 160, 162, 167, 176, 184, 189, 206, 222, 233, 238, 257, 267, 268, 293, 295, 307, 368, 381, 387, 395, 438, 448, 452, 497, 523, 525, 549, 555, 555, 574, 648, 686, 693, 970, 993, 1021, 1057], "ζ = 1/2": [-220, -111, 45, 73, 82, 92, 113, 116, 116, 146, 148, 150, 151, 153, 176, 176, 191, 195, 218, 231, 239, 257, 268, 270, 288, 290, 309, 359, 385, 392, 393, 442, 453, 454, 498, 511, 521, 550, 553, 555, 574, 635, 687, 692, 979, 1005, 1035, 1058]}}, "density_of_states": {"bin_width_cm-1": 100, "percent_of_modes": [5, 25, 16, 13, 12, 9, 5, 3, 0, 6, 3], "percent_imaginary": 4.1}, "mean_frequency_cm-1": null, "zero_point_energy_meV_per_atom": null, "vibrational_entropy_J_per_K_mol_atoms": null, "isochoric_heat_capacity_J_per_K_mol_atoms": null}, "measured": ["The measured highest Raman-active phonon that isn't an LO mode is 970 cm⁻¹, at room temperature, by Raman scattering, on a single crystal (Popova et al., arXiv:cond-mat/9807369, 1998).", "A measured frequency includes anharmonicity, which a harmonic one leaves out, and a mode that the measurement doesn't see can lie higher.", "Measured: highest zone-centre phonon 970 cm⁻¹ (alpha' high-temperature orthorhombic, single crystal, 300 K, polarized Raman scattering)."], "structure": {"origin_choice": 2, "cell": {"a": 3.591, "b": 11.263, "c": 4.814}, "sites": [["Na", "2a", 0.25, 0.25, 0.1385], ["V", "4e", 0.25, 0.5989, 0.3915], ["O", "2b", 0.25, 0.75, 0.519], ["O", "4e", 0.25, 0.0721, 0.4863], ["O", "4e", 0.25, 0.6162, 0.0596]], "relaxed_in": "r²SCAN+U (U = 1 eV on V)", "starting_structure": "a measured one from the Crystallography Open Database"}, "ground_state": {"method": "r²SCAN+U", "program": "our DFT code", "energy_above_hull_meV_per_atom": 0, "magnetic_order": "antiferromagnetic"}, "notes_on_the_results": {"notes": ["For the interpolation, each force constant, apart from the dipoles' part, which is summed by Ewald's method, is shared among its pair's periodic images, with weights that fall as the seventh power of their distance, and the shares are then adjusted to meet Born and Huang's conditions of rotational invariance and zero stress. That leaves the modes at the superlattice's own wavevectors as they were calculated.", "There are imaginary modes at 7 of the 8 wavevectors that were calculated. The lowest calculated mode is 501i cm⁻¹ at q = (1/2, 0, 0). It has 75% of its kinetic energy on O and 25% on V. O moves furthest. So the crystal, as calculated, would distort at 0 K.", "The sums over the modes don't count as values, since they need every mode to be real. With every imaginary mode, which is 4.1% of all, taken as a real one of the same size, the sums over the zone give a mean frequency of 379 cm⁻¹, a zero-point energy of 70.5 meV per atom, and at 298 K an entropy of 19.3 and a heat capacity of 18.7 J/(K·mol of atoms). The lowest gap in the spectrum runs from 772 to 957 cm⁻¹.", "The forces are those of its calculated antiferromagnetic order at 0 K.", "The dispersion's lines are in the reciprocal axes of the conventional cell, and run from Γ up to the wave that doubles the primitive cell. A point with * is interpolated, which is least sure for the lowest branches, and can make a real mode imaginary, or an imaginary one real. At ζ = 0 the longitudinal modes have their shift for that direction. On a superlattice under 10 Å across, a low mode with * can be off by half or more, as one was in our test of HfVGe. The moments make some equivalent directions unlike. Each line is only one of those, and its indices don't say which."]}, "run_times": {"this_property": ["Our DFT code, r²SCAN+U single point, 114 runs (spin-polarised): from 32 s (32 atoms, 144 k-points) to 3.7 min (64 atoms, 72 k-points) on 16 vCPUs (AMD EPYC), summing to 3.2 h.", "Our DFT code, PBEsol+U single point (32 atoms, 24 k-points, spin-polarised): 19 s on 4 vCPUs (AMD EPYC).", "Our DFT code, PBEsol+U single point, 2 runs (32 atoms, spin-polarised): 14 s (108 k-points) and 16 s (96 k-points) on 16 vCPUs (AMD EPYC).", "Our DFT code, PBEsol+U relaxation (32 atoms, 48 k-points, spin-polarised, 7 steps): 21 s on 16 vCPUs (AMD EPYC).", "Our DFT code, PBEsol+U single point with band energies, 2 runs (32 atoms, 108 k-points, spin-polarised): 27 s (bands at 53 k-points) and 36 s (bands at 114 k-points) on 16 vCPUs (AMD EPYC).", "Our DFT code, PBEsol+U DFPT permittivity and Born charges with their ground state (32 atoms, 60 k-points, further k-points of its own for the field's response, spin-polarised): 2.1 min on 16 vCPUs (AMD EPYC).", "phonopy, phonon spectrum and thermal properties from given force constants (16 atoms): 5 s on 4 vCPUs (AMD EPYC).", "phonopy, phonon spectrum and thermal properties from given force constants (16 atoms): 1.8 min on 1 vCPU (Intel Xeon).", "phonopy, phonon density of states from given force constants (16 atoms): 29 s on 1 vCPU (Intel Xeon).", "phonopy, phonon dispersion from given force constants (16 atoms): 1 s on 1 vCPU (Intel Xeon).", "Together these used 52 vCPU-hours."]}}